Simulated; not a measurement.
{"formula": "SrLaAgS3", "space_group": "P2_1/m", "property": "refractive index and optical absorption", "method": {"name": "r²SCAN+rVV10 by independent particles, moved to HSE06's gap, without excitons, local fields, phonons or spin–orbit coupling", "program": "dft", "known_error": "In our tests on 54 crystals with direct gaps over 1.2 eV, it missed the refractive index measured below the gap by 3% on average, while Abbe numbers were about a quarter too high, and absorption near the edge was often only half the measured."}, "notes": ["r²SCAN+rVV10 misplaces the f levels of La, so the transitions from or to them are unreliable.", "The onsets share the error of HSE06's gap. In our tests on 80 compounds of Cu or Ag, HSE06 missed the measured gap by 0.35 eV on average, and was usually too narrow.", "The remaining notes are on the crystal's structure and ground state.", "r²SCAN+rVV10 puts Cu's and Ag's filled d levels too high, so such a compound's gap is typically 0.6 to 1.1 eV too narrow, and can close."], "caution": "The crystal's structure or ground state is in some doubt; see the notes after the results.", "structure": {"cell": {"a": 7.306, "b": 4.17, "c": 9.42, "beta": 96.38}, "sites": [["Ag", "2e", 0.0733, 0.25, 0.0972], ["Sr", "2e", 0.3201, 0.25, 0.8259], ["La", "2e", 0.7577, 0.25, 0.6014], ["S", "2e", -0.0375, 0.25, 0.341], ["S", "2e", 0.4981, 0.25, 0.346], ["S", "2e", 0.7297, 0.25, 0.941]], "relaxed_in": "r²SCAN+rVV10", "starting_structure": "a calculated one from the Open Quantum Materials Database"}, "values": {"refractive_index_at_long_wavelengths": 2.47, "electronic_permittivity": 6.09, "refractive_index_at_589_nm": 2.64, "refractive_index_at_589_nm_by_polarisation": {"along c": 2.6, "along b": 2.61, "perpendicular to the bc plane": 2.7}, "birefringence_at_long_wavelengths": 0.079, "birefringence_at_589_nm": 0.102, "abbe_number": null, "onset_of_direct_absorption_at_1_per_μm_eV": 2.67, "onset_above_band_gap_eV": 0.31, "onset_of_direct_absorption_at_10_per_μm_eV": 3.33, "direct_absorption_at_589_nm_per_μm": 0, "efficiency_of_an_ideal_solar_cell_0.5_μm_thick_by_direct_absorption_percent": 10.8}, "ground_state": {"method": "r²SCAN+rVV10", "program": "dft", "energy_above_hull_meV_per_atom": 36, "magnetic_order": "none"}, "notes_on_the_results": {"notes": ["Every transition is moved up by 0.57 eV, which makes the least direct gap 2.37 eV, as in HSE06. That is also its band gap.", "The transition across r²SCAN+rVV10's least direct gap, at Γ, is weak: its Kane energy 2|p|²/m is 0.42 eV, as a mean over polarisations. That is summed over the 2 transitions within about 0.03 eV of the lowest. The first transition at that point whose mean Kane energy is 1 eV or more lies 0.30 eV higher.", "Direct absorption that is under 1 per μm, but can still matter in a thick piece, begins at the least direct gap of 2.37 eV.", "Some polarisation reaches 1 per μm at 2.38 eV, and at 3.08 eV all of them do, a spread of 0.70 eV. The first polarisation lies along b and the last at 34° from a, 90° apart.", "Up to 9 eV, the mean ε₂, smoothed by 0.1 eV, has a peak of 8.0 at 6.5 eV.", "The mean index rises by 0.1583 from 656 to 486 nm, for an Abbe number of 10.4, which doesn't count, since the crystal absorbs at or near those wavelengths.", "Sunlight (AM1.5G) offers 8.0 mA/cm² above the band gap of 2.37 eV, of which a film 500 nm thick on a mirror, with no reflection at its front, absorbs 5.7. With only the radiative loss of a perfect absorber with that gap, a film's efficiency would be 10.8%.", "The remaining notes are on the crystal's structure and ground state.", "The crystal's relaxation moved far from the starting structure."]}, "run_times": {"this_property": ["HSE06 single point with band energies (12 atoms, 36 k-points, bands at 2 k-points): 15 s on 16 vCPUs (AMD EPYC).", "r²SCAN+rVV10 single point with independent-particle optics (12 atoms, 60 k-points, 30-point k-mesh for the optics, 145 bands, k·p interpolation between the k-points): 59 s on 4 vCPUs (AMD EPYC).", "r²SCAN+rVV10 single point with independent-particle optics (12 atoms, 60 k-points, 1 k-point for the optics, 55 empty bands): 25 s on 4 vCPUs (AMD EPYC).", "Together these used 9.6 vCPU-minutes."]}}